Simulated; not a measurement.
{"formula": "La2Ni3Ru", "space_group": "R-3m", "property": "surface energy and work function", "of": {"face": "(0 1 -1 2)", "termination": "half a plane of Ni, with La at 0.93 Å beneath it as cut"}, "method": {"name": "r²SCAN on a slab", "program": "dft", "known_error": "In our r²SCAN tests, work functions were 0.2 eV too low on average and up to 0.7 (37 faces of 16 crystals), and five elements' mean surface energies within 21% of measurement; compounds' are untested."}, "notes": ["The slab has no spin, so any moment that Ni would take up at the face is left out.", "The surface stress is rough: in our test on one face of a metal, it went from 0.8 to 1.9 N/m with the mesh and the thickness.", "The cut leaves half of one plane on each side, and a face that ends in a whole plane can have very different values.", "The slab is bare and stoichiometric. A learned potential (PET-OMat) chose its cut and starting positions, from which r²SCAN relaxed it. A reconstruction may have been missed, and no other thickness was tried."], "values": {"surface_energy_J_per_m2": 1.32, "work_function_eV": 2.99, "tensile_surface_stress_averaged_over_directions_N_per_m": 2.8, "outer_atoms_move_out_from_slab_middle_A": {"Ni": -0.36}}, "structure": {"cell": {"a": 5.142, "c": 13.176}, "sites": [["La", "6c", 0, 0, 0.3755], ["Ni", "9d", 0.5, 0, 0.5], ["Ru", "3a", 0, 0, 0]], "relaxed_in": "r²SCAN", "starting_structure": "a guess, made by putting other elements into another crystal's structure, and relaxing or resizing it with learned potentials", "slab": {"atoms": 48, "thickness_A": 14.8, "surface_cell": {"a": 5.14, "b": 10.6, "gamma": 90.0}}}, "ground_state": {"method": "r²SCAN", "program": "dft", "energy_above_hull_meV_per_atom": 11, "magnetic_order": "none"}, "notes_on_the_results": {"notes": ["The cut breaks 29.3 La–Ni (3.05 to 3.13 Å), 7.3 La–La (3.17 Å), 7.3 La–Ru (3.02 Å), 7.3 Ni–Ni (2.57 Å) and 7.3 Ni–Ru (2.65 Å) bonds per nm², for the two new faces together.", "Another cut of this face gives 1.28 J/m², as the mean of its two sides.", "Another cut of this face gives 1.19 J/m², as the mean of its two sides."]}, "run_times": {"this_property": ["The learned potential PET-OMat, first guess at the structure, which DFT may not use (6 atoms): 9 s on 4 vCPUs (AMD EPYC).", "The learned potential PET-OMat, screening and relaxations of candidate slabs, 3 runs (at most 112 atoms): from 46 s (1 face) to 5.5 min (12 faces) on 16 vCPUs (Intel Xeon), summing to 7.2 min.", "r²SCAN relaxation in a fixed cell, 7 runs (cell with vacuum): from 30 s (24 atoms, 64 k-points, 5 steps) to 4.7 min (48 atoms, 40 k-points, 10 steps) on 16 vCPUs, summing to 17 min.", "r²SCAN single point, 11 runs: from 30 s (24 atoms, 121 k-points, cell with vacuum) to 2.3 min (48 atoms, 77 k-points, cell with vacuum) on 16 vCPUs (AMD EPYC), summing to 14 min.", "r²SCAN single point, 3 runs (6 atoms): from 50 s (1,815 k-points) to 2.6 min (2,178 k-points) on 4 vCPUs, summing to 5.0 min.", "Together these used 11 vCPU-hours.", "These runs were for 7 cuts of its faces together."]}}